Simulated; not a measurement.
{"formula": "Eu3In2P4", "space_group": "Pnnm", "property": "relaxed structure and ground state", "method": {"name": "PBEsol", "program": "VASP 6.6.1", "in_general": "The crystal is relaxed with density functional theory in VASP, a plane-wave PAW code, using PBEsol, a GGA functional, with spin. DFT starts from a learned potential's guess (PET-MAD or PET-OMat) where that lies near the starting structure, and from the starting structure too where the guess goes far. A few collinear magnetic orders are tried wherever a moment survives, and the relaxation keeps the starting symmetry unless such an order lowers it. All this is at 0 K, for perfectly ordered crystals, without zero-point energy, spin–orbit coupling, a Hubbard U or long-range dispersion forces. VASP gives the energies, forces and stresses, and our own optimiser moves the atoms and the cell, with the stress corrected for the finite cutoff."}, "caution": "Some of these results are doubtful; see the notes after them.", "values": {"volume_Å3_per_atom": 23.57, "density_g_per_cm3": 6.34, "formation_energy_eV_per_atom": -0.91, "band_gap_eV": 0.0, "magnetic_order": "ferromagnetic", "net_spin_moment_μB_per_formula_unit": 20.89, "largest_atomic_spin_moment_μB": 6.68}, "structure": {"cell": {"a": 6.37, "b": 15.712, "c": 4.239}, "sites": [["Eu", "2a", 0, 0, 0], ["Eu", "4g", 0.2955, 0.1967, 0], ["In", "4g", 0.1481, 0.4097, 0], ["P", "4g", 0.2167, 0.8272, 0], ["P", "4g", 0.2523, 0.5708, 0]], "relaxed_in": "PBEsol", "starting_structure": "a measured one from the Crystallography Open Database", "before_relaxation": {"space_group": "Pnnm", "cell": {"a": 6.699, "b": 16.097, "c": 4.271}, "sites": [["Eu", "2a", 0, 0, 0], ["Eu", "4g", 0.2901, 0.1985, 0], ["In", "4g", 0.1376, 0.4138, 0], ["P", "4g", 0.2395, 0.8324, 0], ["P", "4g", 0.2425, 0.5687, 0]]}}, "measured": ["Measured at 90 K: a = 6.699 Å, b = 16.097 Å and c = 4.271 Å (Jiang et al., Inorganic Chemistry, 2005; COD 4309280). The relaxed volume is 7.9% smaller. In the measured cell, the relaxed fractional coordinates put every atom within 0.18 Å of its measured place."], "notes_on_the_results": {"notes": ["Relaxed Eu₃In₂P₄: space group Pnnm, 18 atoms in the primitive cell, 23.57 Å³ per atom, 6.34 g/cm³", "Neighbours: Eu1 has 6 P (4 at 2.87 and 2 at 3.05 Å), 4 In at 3.40 Å and 2 Eu at 3.62 Å [EuP₆ octahedron, angles 84 to 96°]. Eu2 has 6 P at 2.92 to 3.28 Å, 3 In (1 at 3.48 and 2 at 3.51 Å) and 1 Eu at 3.62 Å [EuP₆ octahedron, uneven bonds, angles 80 to 96°]. In has 4 P (1 at 2.57, 1 at 2.62 and 2 at 2.63 Å), 5 Eu (2 at 3.40, 1 at 3.48 and 2 at 3.51 Å) and 1 In at 3.41 Å [InP₄ tetrahedron, angles 98 to 113°]. P1 has 2 In at 2.63 Å (107° apart) and 5 Eu at 2.95 to 3.28 Å. P2 has 2 In at 2.57 and 2.62 Å and 4 Eu (2 at 2.87 and 2 at 2.92 Å).", "Formation energy: −0.910 eV per atom, from hcp Eu (space group P6_3/mmc, ferromagnetic in PBEsol; PBEsol puts this form 12 meV per atom lower than bcc Eu), tetragonal In (space group I4/mmm) and black P (space group Cmce; measured enthalpies usually start from red P or else from white P, which lies higher).", "Magnetism: ferromagnetic, with a net moment of 20.89 μB per formula unit (μ₀M = 1.148 T). The moments within atomic spheres, whose radii are about 0.4 of each atom's shortest bond and so grow with it, are Eu1 6.60, Eu2 6.68, P2 −0.04 μB.", "This is the lowest state found from 11 collinear starts. On the structure relaxed from parallel spins, rougher runs with fewer k-points give the states these energies in meV per Eu, by the share of pairs that are opposed: parallel, 0; none of Eu1–Eu2 at 3.62 Å and all of Eu2–Eu2 at 4.18 Å, +15.1; half of Eu1–Eu2 at 3.62 Å and all of Eu2–Eu2 at 4.18 Å, +19.8; all of Eu1–Eu2 at 3.62 Å and none of Eu2–Eu2 at 4.18 Å, +22. With the full k-points, and relaxed only where that promised a gain, the best other state lies 14.1 meV per Eu higher. The list leaves out further states, from +22 up.", "Band gap (PBEsol): none, as the valence and conduction bands overlap, by at least 0.36 eV. The density of states at the Fermi level, averaged over about 0.1 eV, is 0.30 per eV per atom. Its spin polarisation is 67%, in favour of the majority spin. It isn't a half-metal: the minority spin has a gap of 0.78 eV, but the Fermi level lies 0.22 eV above it. But PBEsol puts europium's filled 4f states too high, which often closes a gap, and makes what is said of the two spins unreliable. The electrons here nearly fill whole bands, so the real crystal may well be a semiconductor."], "on_the_method": {"caveats": ["The density of states at the Fermi level, averaged over about 0.1 eV, is 0.30 per eV per atom. Its spin polarisation is 67%, in favour of the majority spin. It isn't a half-metal: the minority spin has a gap of 0.78 eV, but the Fermi level lies 0.22 eV above it. But PBEsol puts europium's filled 4f states too high, which often closes a gap, and makes what is said of the two spins unreliable."]}}, "run_times": {"this_calculation": ["VASP, PBEsol single point, 14 runs (spin-polarised): from 4.0 min (18 atoms, 64 k-points, light settings) to 3.8 h (72 atoms, 16 k-points, light settings) on 32 vCPUs, summing to 7.9 h.", "The learned potential PET-OMat, finite-difference Hessian to precondition DFT's relaxation, 2 runs (18 atoms): 9 to 11 s each on 4 vCPUs.", "VASP, PBEsol relaxation, 2 runs (18 atoms, spin-polarised): 65 min (48 k-points, 5 steps) and 92 min (112 k-points, 8 steps) on 32 vCPUs (AMD EPYC).", "VASP, PBEsol single point with band energies (18 atoms, 112 k-points, bands at 110 k-points, spin-polarised): 73 min on 32 vCPUs (AMD EPYC).", "Together these used 376 vCPU-hours."]}}